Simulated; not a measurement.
{"formula": "Rb3La2YO6", "space_group": "C2/m", "property": "effective masses", "method": {"name": "r²SCAN without spin–orbit coupling or phonons, as the bare bands' conductivity masses, averaged over each edge's carriers at 300 K", "program": "The DFT code and BoltzTraP2 26.3.1", "known_error": "We have no test on bands as narrow as its holes', whose masses depend strongly on the functional, and whose real carriers often hop as small polarons, while in our tests the electrons' masses of 12 semiconductors were 8% off HSE06's."}, "notes": ["A carrier's mass is the harmonic mean over directions.", "The distance to the next band is the least at one k-point, among the states within 0.1 eV of the edge.", "Coordinates of k are in the reciprocal axes of the conventional cell.", "The remaining notes are on the crystal's structure and ground state.", "The gap in r²SCAN is typically 20 to 30% too narrow, by our tests."], "structure": {"cell": {"a": 6.324, "b": 10.953, "c": 6.862, "beta": 107.87}, "sites": [["Rb", "2a", 0, 0, 0], ["Rb", "4g", 0, 0.3355, 0], ["La", "4h", 0, 0.1668, 0.5], ["Y", "2d", 0, 0.5, 0.5], ["O", "4i", 0.2418, 0, 0.6802], ["O", "8j", 0.2191, 0.3409, 0.6802]], "relaxed_in": "r²SCAN", "starting_structure": "a calculated one from the Alexandria database"}, "values": {"electron_mass_mₑ": 0.68, "electron_masses_by_direction_mₑ": {"at 8° from [101]": 0.63, "along b": 0.69, "at 13° from [10−1]": 0.74}, "electron_density_of_states_mass_mₑ": 1.2, "effective_density_of_conduction_states_at_300_K_per_cm3": 3.5e+19, "conduction_bottom_at": "zone-boundary point k = (0, 1, 0)", "distance_to_the_next_conduction_band_eV": 0.66, "hole_mass_mₑ": 3.5, "hole_masses_by_direction_mₑ": {"at 11° from a": 2.1, "along b": 3.0, "at 11° from the normal to the ab plane": 15}, "hole_density_of_states_mass_mₑ": 6.2, "effective_density_of_valence_states_at_300_K_per_cm3": 3.8e+20, "valence_top_at": "near k = (0.09, 0, 0.26)", "distance_to_the_next_valence_band_eV": 0.04}, "ground_state": {"method": "r²SCAN", "program": "dft", "energy_above_hull_meV_per_atom": 8, "magnetic_order": "none"}, "run_times": {"this_property": ["r²SCAN single point with band energies, 5 runs (12 atoms, 45 k-points): from 8 s (bands at 77 k-points) to 31 s (bands at 320 k-points) on 16 vCPUs, summing to 73 s.", "r²SCAN single point with band energies (12 atoms, 45 k-points, bands at 1 k-point): 6 s on 4 vCPUs (AMD EPYC).", "BoltzTraP2, band interpolation and Boltzmann transport (12 atoms, 8 bands, 588 irreducible k-points): 10 s on 4 vCPUs (AMD EPYC).", "Together these used 21 vCPU-minutes."]}}